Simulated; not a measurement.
{"formula": "CoRh2Ga3", "space_group": "P4/mmm", "property": "Bader charges", "method": {"name": "r²SCAN, with Bader's analysis of the density", "program": "our DFT code", "known_error": "In our tests on over 100 crystals, our DFT code's and VASP's mean charges of an element differed by 0.01 e in the median, and by about 0.3 e at most, in perchlorates, where our DFT code's match a calculation with all the electrons."}, "notes": ["Sites are numbered by element in the order of the structure's list, and are given only where an element's atoms differ by 0.05 e or more.", "A Bader charge is not an oxidation state: in a salt it's usually smaller, and in an alloy it also counts how the atoms share the space.", "Our own script averages the atoms' charges, and gives any maximum of the density on a bond between two like atoms of a non-metal or metalloid to those atoms.", "Electrons between the atoms, as in an electride, count as an atom's unless the density has a maximum there.", "The remaining notes are on the crystal's structure and ground state.", "r²SCAN puts the magnetic metals Cr, Fe and Co too low in energy beside many of their compounds, so one that has been made can seem unstable, most of all where that element is among its competing phases.", "r²SCAN can give a metal moments that are too large, or that the real one lacks, and can choose the wrong order."], "caution": "The crystal's structure or ground state is in some doubt; see the notes after the results.", "values": {"mean_charges_e": {"Co": -0.26, "Rh": -0.69, "Ga": 0.55}, "charges_of_unlike_sites_e": {"Ga1": 0.69, "Ga2": 0.48}, "mean_basin_volumes_Å3": {"Co": 12.2, "Rh": 16.2, "Ga": 11.1}}, "structure": {"cell": {"a": 2.955, "c": 8.912}, "sites": [["Co", "1a", 0, 0, 0], ["Rh", "2g", 0, 0, 0.3291], ["Ga", "1d", 0.5, 0.5, 0.5], ["Ga", "2h", 0.5, 0.5, 0.155]], "relaxed_in": "r²SCAN", "starting_structure": "a calculated one from the Alexandria database"}, "ground_state": {"method": "r²SCAN", "program": "our DFT code", "energy_above_hull_meV_per_atom": 2, "magnetic_order": "antiferromagnetic", "kind_of_order_is_decided_in_this_method": false}, "notes_on_the_results": {"notes": ["The remaining notes are on the crystal's structure and ground state.", "The magnetic order is undecided, since the lowest states are too close to rank with confidence.", "In its magnetic order, a distortion strains the crystal by up to 0.3%, which is averaged out in the structure that is given."]}, "run_times": {"this_property": ["Our DFT code, r²SCAN single point with Bader charges (12 atoms, 576 k-points, spin-polarised): 83 s on 16 vCPUs (AMD EPYC)."]}}